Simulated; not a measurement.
{"formula": "CsRbRu2S4", "space_group": "Cm", "property": "electric field gradients and quadrupole couplings", "method": {"name": "r²SCAN+rVV10", "program": "dft", "known_error": "In our tests on 74 crystals, none a known magnet or with a U, 83 quadrupole couplings lay typically 10% from the measured ones, but small ones can be far off, and in four salts with nearly degenerate d orbitals Fe's Mössbauer splittings were mostly 1.6 to 3 times too large."}, "notes": ["The gradients are for atoms at rest. Vzz is the tensor's principal value of largest size. A coupling is the size of eQVzz/h, for the isotope's tabulated quadrupole moment Q (Stone, IAEA, INDC(NDS)-0833, 2021). A site's number counts its element's sites in the structure's order.", "The gradients are those of the magnetic state, whose order, uneven filling of the orbitals or slight distortion can give a site a gradient or an asymmetry that the structure's symmetry forbids. Where it makes a site's atoms differ, the largest is given. An NQR line leaves out the hyperfine field of that order, which would split it.", "The remaining notes are on the crystal's structure and ground state.", "r²SCAN+rVV10 can choose the wrong magnetic order, or give one to a crystal that really has none."], "caution": "The crystal's structure or ground state is in some doubt; see the notes after the results.", "structure": {"cell": {"a": 12.644, "b": 5.406, "c": 6.923, "beta": 116.89}, "sites": [["Cs", "2a", 0, 0, 0], ["Rb", "2a", 0.3398, 0, 0.2801], ["Ru", "4b", 0.1661, 0.2502, 0.6353], ["S", "2a", 0.0053, 0, 0.5142], ["S", "2a", 0.3258, 0, 0.7533], ["S", "2a", 0.6569, 0, 0.3689], ["S", "2a", 0.678, 0, 0.9048]], "relaxed_in": "r²SCAN+rVV10", "starting_structure": "a calculated one from the Open Quantum Materials Database"}, "values": {"sites": {"Cs": {"Vzz_1e21_V_per_m2": 6.34, "asymmetry": 0.39, "isotope": "133Cs", "quadrupole_coupling_size_MHz": 0.526, "highest_NQR_line_MHz": 0.111}, "Rb": {"Vzz_1e21_V_per_m2": 2.79, "asymmetry": 0.17, "Vzz_axis": "at 62° to its shortest bond (to S)", "isotope": "87Rb", "quadrupole_coupling_size_MHz": 9.01, "highest_NQR_line_MHz": 4.53}, "Ru": {"Vzz_1e21_V_per_m2": -14.0, "asymmetry": 0.02, "isotope": "101Ru", "quadrupole_coupling_size_MHz": 156, "highest_NQR_line_MHz": 46.8}, "S1": {"Vzz_1e21_V_per_m2": -7.41, "asymmetry": 0.35, "isotope": "33S", "quadrupole_coupling_size_MHz": 12.4, "highest_NQR_line_MHz": 6.34}, "S2": {"Vzz_1e21_V_per_m2": -6.97, "asymmetry": 0.28, "isotope": "33S", "quadrupole_coupling_size_MHz": 11.7, "highest_NQR_line_MHz": 5.93}, "S3": {"Vzz_1e21_V_per_m2": -5.7, "asymmetry": 0.26, "isotope": "33S", "quadrupole_coupling_size_MHz": 9.56, "highest_NQR_line_MHz": 4.83}, "S4": {"Vzz_1e21_V_per_m2": -6.03, "asymmetry": 0.3, "isotope": "33S", "quadrupole_coupling_size_MHz": 10.1, "highest_NQR_line_MHz": 5.14}}}, "ground_state": {"method": "r²SCAN+rVV10", "program": "dft", "energy_above_hull_meV_per_atom": 93, "magnetic_order": "antiferromagnetic"}, "notes_on_the_results": {"notes": ["The remaining notes are on the crystal's structure and ground state.", "The crystal's relaxation began in space group Imm2 with 8 atoms in the primitive cell, and didn't keep that symmetry.", "Calculated moments can open a gap as narrow as this crystal's in one that is really a metal, as r²SCAN's do in TaSe₂, though a real gap may also be wider.", "The ground state leaves out spin–orbit coupling, which is strong on Ru, and can change or remove the moments, and with them the order and any gap."]}, "run_times": {"this_property": ["r²SCAN+rVV10 single point with electric field gradients (16 atoms, 240 k-points, spin-polarised): 3.2 min on 16 vCPUs (Intel Xeon)."]}}